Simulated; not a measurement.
{"film": "amorphous Ga–Zn oxide (Ga:Zn = 5:1)", "defect": "one added H", "method": "Plane-wave PAW DFT in VASP 6.6.1, with the potentials In_d, Ga_d_GW, Zn, O and H, at 450 eV, in a periodic amorphous cell of about 72 metal atoms, made self-consistent at the one k-point (¼, ¼, ¼). Each run begins with a rough one in PBEsol, which in a charged cell gives a BRMIX warning, as it starts from neutral atoms. Every run is a single point at a structure that r²SCAN relaxed in our DFT code, in a cell that a learned potential had quenched. A defect's structure is a minimum from a search about one site. It needn't be the lowest there, nor its charge the stable one. The cell has one defect for about 100 O, and a uniform background cancels any charge. Its O are matched to the perfect film's by the least movement, which also names any vacant site, and a distance from the defect is from the nearest of that site and its H. r²SCAN and LAK are meta-GGAs, and HSE06 is a screened hybrid. A shift is a core electron's binding energy, as XPS sees it, less its element's mean in the perfect cell. An initial-state shift has no hole, and is that of the depth of r²SCAN's 1s level, for the metals too. A shift with the hole comes from the cost in total energy of taking an electron from one atom's O 1s, In 3d, Ga 2p or Zn 2p shell and out of the cell, while the valence electrons relax, without spin, and the atoms and the other core electrons are held. That cost less the 1s level's depth is set against its mean over eight O, or two atoms of that metal, drawn at random from the perfect cell, and the difference is added to the initial-state shift. A defect's cell is aligned with the perfect one on the levels of the half of the atoms that lie furthest from the defect. The atoms described are any hydroxyl's O, the nearest metal to any H on metal and, where electrons are trapped, the nearby metal or pair of metals whose spheres gain most s electrons in r²SCAN. Beside an H, those must also match the metals that hold the electrons in our DFT code. If that leaves no O or no metal, the most changed one is added, which is that within 4 Å whose 1s level the defect moves most, up or down. In, Ga and Zn count as bonded to O within 2.65, 2.35 and 2.5 Å, and to H within 2.45, 2.2 and 2.25, and H to O within 1.3.", "film's_making": "The film is modelled by 8 cubic, periodic and stoichiometric cells of 174 atoms, with no surface and no hydrogen of their own. A learned potential cooled each from a melt, at 10 K/ps from 1,900 to 700 K, at no pressure. r²SCAN relaxed the cells to zero pressure, though a cube keeps a shear stress of about 1 GPa, and aged them: it put a vacancy (neutral, and +2) or a proton at each O, or a hydride beside each metal atom, relaxed, undid that and relaxed again, and kept any form that was over 0.04 eV lower with no O–O or metal–metal bond. A wider search can still find lower ones. A sputtered or ALD film isn't made so, and its structure may differ.", "known_errors": "An initial-state shift can have the wrong sign beside a defect: in our first 450 or so defects, r²SCAN's hole added 0.4 to 1.0 eV at a hydroxyl, and took 0.3 to 1.0 eV from a metal with trapped electrons, 0.2 ± 0.1 from a hydride's metal and 0.1 ± 0.2 from an O beside a vacancy. Beside a charged defect that was alone, with no free carriers, the shifts would be roughly 0.2 eV higher for each positive charge and lower for each negative one, which can be 100% of them, and that isn't added. The few drawn atoms leave the zero of the shifts with a hole unsure by about 0.04 eV, or 8% of a shift of 0.5 eV. In five defects' cells, a cutoff of 600 eV or four k-points moved r²SCAN's shifts by at most 0.01 eV, or 2% of their mean size. Between gases, such shifts were within about 5% of those of PySCF with all electrons, though each metal had only two or three gases. No larger cell was tried, and no second code has repeated a film.", "lab_check": "Against hydroxyls' measured O 1s shifts in eight crystalline hydroxides and oxyhydroxides, r²SCAN's were 14% (0.16 eV) off on average, mostly too small, which passes our bar of 25%. LAK's and HSE06's were 12% off. In amorphous InGaZnO₄, ZnGa₂O₄ and ZnAl₂O₄, seven separations of O 1s from a metal's line, less the same in that metal's own oxide, were 92% (0.23 eV) off in r²SCAN, which misses that bar, though the sources themselves scatter by 0.1 to 0.3 eV. The shifts of metal–metal bonds in GaSe and InSe had the right sign and were 33% too small, but are too few for a test. No shift at a vacancy or a hydride was checked.", "series": "XPS shifts: added H atoms in amorphous Ga–Zn oxide (Ga:Zn = 5:1)", "cell": {"name": "cell 2, site 115", "atoms_with_no_defect": "Ga60 Zn12 O102", "side_Å": 12.89, "film's_density_g/cm³": 5.2}, "charge": "+1", "hydrogen_is": "a hydroxyl", "atoms_within_4_Å_of_the_defect_or_described_below,_by_their_numbers_in_this_cell,_xyz_in_Å": "H 174: 0.00 0.00 0.00; O 101: -0.96 -0.09 -0.17; O 162: 1.89 0.06 0.15; Ga 21: -1.76 -0.15 1.46; O 156: -0.19 -0.96 2.10; O 106: 0.24 0.33 -2.28; Ga 19: -1.31 1.31 -1.51; Ga 48: 1.72 1.36 -1.13; Ga 58: 0.38 -2.29 0.93; O 115: 0.29 2.43 -0.70; O 127: 0.58 -2.51 -0.89; Ga 13: 0.39 -1.62 -2.60; O 83: 0.72 2.37 2.24; O 164: -2.59 2.12 -0.32; Zn 62: 2.38 1.53 1.83; Ga 7: 3.16 -1.05 0.87; O 135: -2.12 1.27 2.52; O 152: -2.89 -1.62 1.24; O 80: 2.11 -2.49 1.47; Ga 40: 0.28 3.50 0.79; O 147: -2.92 0.18 -2.11", "atoms": [{"line": "O 1s of atom 101", "is": "a hydroxyl's O", "neighbours_(and_how_many_O_each_metal_has)": "Ga at 1.82 Å (4 O), Ga at 1.97 Å (6 O); H at 0.979 Å", "from_the_defect_Å": 0.98, "in_the_perfect_film": "Ga at 1.91 Å (4 O), Ga at 1.93 Å (5 O), Ga at 1.99 Å (5 O)", "moved_from_there_Å": 0.7, "initial-state_shift_in_r²SCAN_eV": 0.57, "of_which_the_change_from_the_perfect_film_eV": 1.0, "shift_with_the_hole_eV": {"r²SCAN": 1.2, "LAK": 1.3, "HSE06": 1.2}}, {"line": "Ga 2p of atom 58", "is": "the most changed metal within 4 Å", "neighbours": "O at 1.83, 1.84, 1.85 and 1.86 Å; nearest metal Ga at 3.05 Å", "from_the_defect_Å": 2.5, "in_the_perfect_film": "O at 1.90, 1.91, 1.93, 1.93 and 1.99 Å; nearest metal Ga at 2.92 Å", "moved_from_there_Å": 0.4, "initial-state_shift_in_r²SCAN_eV": 0.37, "of_which_the_change_from_the_perfect_film_eV": 0.54, "shift_with_the_hole_eV": {"r²SCAN": 0.36, "LAK": 0.37, "HSE06": 0.37}}], "other_atoms_within_4_Å": {"columns": "the atom (and its neighbours), its distance from the defect in Å, its initial-state shift in r²SCAN, and the change in that from the perfect film, in eV", "rows": ["O 162 (Ga2Zn) 1.90 -0.07 0.04", "Ga 21 (4 O, was 5 O) 2.30 0.29 0.10", "O 156 (Ga3) 2.31 0.39 0.51", "O 106 (Ga3Zn, was Ga2Zn) 2.32 -0.24 -0.04", "Ga 19 (6 O, was 4 O) 2.39 -0.40 -0.53", "Ga 48 (5 O, was 4 O) 2.47 0.19 0.22", "O 115 (Ga3) 2.54 -0.29 -0.56", "O 127 (Ga3) 2.73 0.61 0.52", "Ga 13 (5 O, was 4 O) 3.09 0.13 -0.06", "O 83 (Ga2Zn) 3.34 -0.56 -0.35", "O 164 (Ga3, was Ga4) 3.36 -0.55 -0.82", "Zn 62 (5 O, was 4 O) 3.38 -0.12 -0.40", "Ga 7 (4 O) 3.44 0.02 0.18", "O 135 (Ga3) 3.53 0.05 0.32", "O 152 (Ga3, was Ga2Zn) 3.54 0.42 0.38", "O 80 (Ga3) 3.58 0.45 0.36", "Ga 40 (4 O) 3.60 -0.22 -0.40", "O 147 (Ga2Zn) 3.61 -0.12 -0.03"]}, "initial-state_shifts_in_r²SCAN_of_the_cell's_101_O_other_than_a_hydroxyl's": {"mean_change_from_the_perfect_film_of_the_11_within_4_Å_eV": 0.03, "greatest_eV": {"here": 0.99, "at_the_same_sites_in_the_perfect_film": 0.72}, "number_over_+0.8_eV": {"here": 2, "at_the_same_sites_in_the_perfect_film": 0}}, "rough_addition_to_the_shifts_beside_the_defect_if_it_were_alone,_with_no_background_or_free_carriers,_as_a_point_charge_in_the_film's_calculated_static_permittivity_eV": 0.24, "mean_seconds_for_one_hole_on_16_vCPUs,_with_the_last_two_starting_from_r²SCAN's_orbitals": {"the start in PBEsol": 248, "r²SCAN": 307, "LAK": 272, "HSE06": 2862}, "run_times": ["r²SCAN ground state, with core levels and field gradients, in VASP, 2 runs (174 to 175 atoms): 493 to 614 s each on 16 vCPUs (AMD EPYC, Intel Xeon).", "single points with a core hole in r²SCAN, then LAK, then HSE06, in VASP, 2 runs (175 atoms): 3,456 to 3,924 s each on 16 vCPUs (AMD EPYC, Intel Xeon).", "LAK ground state, with core levels and field gradients, in VASP (175 atoms): 630 s on 16 vCPUs (AMD EPYC).", "HSE06 ground state, with core levels and field gradients, in VASP (175 atoms): 3,269 s on 16 vCPUs (Intel Xeon)."]}